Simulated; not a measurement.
{"molecule": "InF(OH)", "what": "The cross section and rate for the ionisation of fluoro(hydroxo)indium by electrons, with its polarisability, in the gas", "formula": "HFInO", "ligands": {"OH": "hydroxo"}, "about": "Each species is calculated as one molecule in vacuum, in its lowest form found. Molecules are chosen to fill series, and some have never been made.", "series": ["The ions of MF(OH), in the gas", "The ions of In(OH)X, in the gas", "The ions of InFX, in the gas", "The ions of InFₙ(OH), in the gas", "The ions of InF₂₋ₙ(OH)ₙ, in the gas", "The ions of InF(OH)ₙ, in the gas"], "method": {"structure": "The lowest form found of the neutral, a doublet, from starts that the learned potential OrbMol-v2 proposed. It was relaxed in ωB97X-D3(BJ), in PySCF.", "cross_section": "The binary-encounter-Bethe (BEB) model of Kim and Rudd (Phys. Rev. A 50, 3954), a formula with no fitted constant, on the binding and kinetic energies of Hartree–Fock orbitals from PySCF 2.15.1. Those are in def2-TZVP. The level with the largest share (98%) of the orbital that ωB97X-D3(BJ)'s ion lacks is moved to ωB97M-V's vertical ionisation energy, as is any that lies above that, and the others keep Hartree–Fock's energies, which are often too deep. The rates depend strongly on those levels, so they're rougher than the peak. It's the total over all the ions that a collision gives, but leaves out excitation followed by autoionisation. Orbitals of like energies are listed together. Atoms beyond Ne have that basis uncontracted, and SBKJC core potentials, after Huo and Kim (Chem. Phys. Lett. 319, 576). Ionisation from those cores is left out.", "on_G₀W₀'s_levels": "The same sum, on ωB97X-D3(BJ)'s orbitals in that basis, with their binding energies from PySCF's G₀W₀ (density-fitted, by analytic continuation), and with no level moved. Each estimates a band of the photoelectron spectrum, without spin–orbit coupling, though beyond about 20 eV a real band often breaks up into satellites. Levels that DFT puts deeper than 40 eV only keep DFT's energies, and are marked so. A level's make-up is Löwdin's, in the free atoms' orbitals. Each spin has levels of its own, which only roughly stand for the ion's multiplets.", "dipole_and_polarisability": "ωB97M-V without its VV10 term, in PySCF, with all electrons in x2c-TZVPPall and diffuse functions. The polarisability is the electronic part alone, from the dipole in small static fields."}, "checks_against_measurements": ["On 13 measured peak cross sections of main-group molecules (etchants, CO2 and halides of Si, Ga, Ge and Sn), BEB on Hartree–Fock's levels is off by a mean of 1.54 Å² (20.6%), and it misses the limits that were set beforehand (20% in values, 50% in their differences, and 85% of those with the right sign). Its mean signed error is -9.8%, and its largest is 3.71 Å². Its differences between related molecules are 38% off, and 10 of the 11 that are clearly not zero have the right sign. On those 13, BEB on G₀W₀'s levels is off by 22.7%, and misses the limits too. On 7 more (alcohols, oxides of nitrogen and C2H2), which are too few to judge, the two are off by 12.5% and 20.6%, or 16.1% and 19.5% with a rough value for SiMe4.", "The rates, and the cross sections away from the peak, aren't checked.", "On 240 measured photoelectron bands up to 20 eV, of 50 small closed-shell molecules with no metal (matched in order), G₀W₀ is off by a mean of 0.24 eV (1.6%) and at most 1.0 eV, which passes the limit of 3% that was set beforehand. On 58 measured first bands of closed shells, many with heavy atoms, G₀W₀ is off by a mean of 0.15 eV (1.3%) and at most 0.5 eV, which passes the limit of 3% that was set beforehand. Radicals' aren't checked.", "On 16 measured polarisabilities (of hydrides, halides, three metallocenes and OsO4), ωB97M-V is off by a mean of 0.31 Å³ (3.6%), which passes the limit of 6% that was set beforehand, as do its trends. It had no case like this one, so this counts as unchecked."], "vertical_ionisation_energy_eV": {"ωB97M-V": 9.33, "PBE0-D3(BJ)": 9.35, "r²SCAN-D4": 9.34, "B2GP-PLYP-D3(BJ)": 9.31, "CCSD(T)": 9.24}, "Hartree–Fock_orbitals_[binding_eV,kinetic_eV,electrons]": [[9.7, 30.5, 1, "moved to the ionisation energy"], [12.8, 54.7, 1], [13.2, 58.8, 2], [14.6, 60.8, 1], [15.4, 79.9, 5], [16.4, 74.0, 1], [17.4, 52.9, 1], [17.8, 54.4, 1], [28.8, 122.3, 10], [34.8, 72.3, 1], [35.6, 73.9, 1], [40.2, 104.1, 2], [98.3, 89.6, 6], [145.5, 59.7, 2], [559.0, 794.5, 2], [713.1, 1013.5, 2]], "BEB_cross_section_Å²": {"10 eV": 0.0533, "12 eV": 0.219, "15 eV": 0.588, "20 eV": 1.71, "30 eV": 3.46, "50 eV": 5.45, "70 eV": 6.21, "100 eV": 6.47, "200 eV": 5.79, "500 eV": 3.8, "1000 eV": 2.42}, "its_peak": {"eV": 102, "Å²": 6.47}, "BEB_rate_coefficient_for_Maxwellian_electrons_m³_per_s": {"kT = 2 eV": {"value": 1.2e-16, "with_the_methods'_highest_and_lowest_ionisation_energies": [1.2e-16, 1.2e-16]}, "kT = 3 eV": {"value": 9.4e-16, "with_the_methods'_highest_and_lowest_ionisation_energies": [9.3e-16, 9.6e-16]}, "kT = 5 eV": {"value": 6.3e-15, "with_the_methods'_highest_and_lowest_ionisation_energies": [6.3e-15, 6.4e-15]}, "kT = 10 eV": {"value": 3.6e-14, "with_the_methods'_highest_and_lowest_ionisation_energies": [3.6e-14, 3.6e-14]}}, "on_G₀W₀'s_levels": {"G₀W₀_levels_[binding_eV,kinetic_eV,electrons,make-up]": [[9.3, 40.1, 1, "50% In 5s"], [11.6, 60.5, 2, "93% O 2p"], [11.9, 59.4, 1, "67% O 2p"], [13.2, 77.3, 4, "76% F 2p"], [13.4, 81.1, 1, "94% F 2p"], [13.9, 71.8, 1, "62% F 2p"], [14.5, 69.9, 1, "55% F 2p"], [16.3, 53.4, 2, "60% O 2p"], [25.4, 120.7, 8, "97% In 4d"], [25.7, 121.0, 2, "99% In 4d"], [30.2, 73.8, 2, "72% O 2s"], [34.3, 105.0, 2, "90% F 2s"], [85.8, 89.8, 6, "100% In 4p", "DFT's"], [128.9, 60.5, 2, "100% In 4s", "DFT's"], [522.8, 793.9, 2, "100% O 1s", "DFT's"], [671.8, 1012.9, 2, "100% F 1s", "DFT's"]], "BEB_cross_section_Å²": {"10 eV": 0.0434, "12 eV": 0.208, "15 eV": 0.872, "20 eV": 2.27, "30 eV": 4.31, "50 eV": 6.55, "70 eV": 7.36, "100 eV": 7.61, "200 eV": 6.73, "500 eV": 4.37, "1000 eV": 2.77}, "its_peak": {"eV": 98, "Å²": 7.61}, "BEB_rate_coefficient_for_Maxwellian_electrons_m³_per_s": {"kT = 2 eV": 1.4e-16, "kT = 3 eV": 1.2e-15, "kT = 5 eV": 8.1e-15, "kT = 10 eV": 4.4e-14}, "agreement": "Its first level, at 9.35 eV, is within 1% of ωB97M-V's vertical ionisation energy. Its peak is 18% above that on Hartree–Fock's levels, and its rate at kT = 3 eV is 28% above theirs."}, "in_ωB97M-V": {"dipole_moment_D": 4.05, "mean_polarisability_Å³": 6.77}, "atoms_in_ωB97X-D3(BJ)_Å": "In 0.000 0.000 0.000; F 1.507 -1.226 0.266; O 0.525 1.902 -0.323; H -0.228 2.488 -0.451", "run_times": ["ωB97X-D3(BJ) relaxations of a neutral species, with its vibrations, and its single points in four functionals and with spin–orbit coupling, and its ions at that structure, its Hartree–Fock orbitals and its dipole in small fields, in PySCF (4 atoms): 117 s on 4 vCPUs (Intel Xeon).", "ωB97X-D3(BJ) single points of a neutral and its cation, with the neutral's Hartree–Fock orbitals and G0W0 levels, in PySCF (4 atoms): 15 s on 4 vCPUs (AMD EPYC)."]}